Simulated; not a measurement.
{"formula": "SrClF", "space_group": "P4/nmm", "property": "relaxed structure and ground state", "method": {"name": "r²SCAN+D3", "program": "dft", "in_general": "The crystal is relaxed with density functional theory in a plane-wave PAW code, using r²SCAN+D3, with spin. That is r²SCAN, a meta-GGA functional, with the D3(BJ) correction for dispersion forces. DFT starts from a learned potential's guess (PET-MAD or PET-OMat) where that lies near the starting structure, and from the starting structure too where the guess goes far. A few collinear magnetic orders are tried wherever a moment survives, and the relaxation keeps the starting symmetry unless such an order lowers it. All this is at 0 K, for perfectly ordered crystals, without zero-point energy, spin–orbit coupling or a Hubbard U. D3 adds an attraction between pairs of atoms, whose strength goes by their elements and their numbers of neighbours. It is used with Becke–Johnson damping and without its three-body term. D4 has one, but its pair terms differ too, since they depend on charges and have other fitted numbers. In the binding between layers, chains or molecules, that difference outweighed the triples in about half of 38 crystals that we compared. For some elements the pairs' strength can change abruptly with the number of neighbours, which put steps of up to 75 meV per atom in the energies of their measured crystals as we scaled the cells. Such steps turned up with Cr, Mn, Fe, Co, Ni, Ge, Mo, Tc, Ru, Pd, In, Sn, W, Re, Tl and Pb, though seldom with some of them."}, "values": {"volume_Å3_per_atom": 19.5, "density_g_per_cm3": 4.03, "formation_energy_eV_per_atom": -3.677, "band_gap_eV": 6.49, "least_direct_gap_eV": 6.49, "magnetic_order": "none"}, "structure": {"origin_choice": 2, "cell": {"a": 4.104, "c": 6.944}, "sites": [["Sr", "2c", 0.25, 0.25, 0.201], ["Cl", "2c", 0.25, 0.25, 0.6449], ["F", "2a", 0.75, 0.25, 0]], "relaxed_in": "r²SCAN+D3", "starting_structure": "a measured one from the Crystallography Open Database", "before_relaxation": {"space_group": "P4/nmm", "origin_choice": 2, "cell": {"a": 4.126, "c": 6.958}, "sites": [["Sr", "2c", 0.25, 0.25, 0.2015], ["Cl", "2c", 0.25, 0.25, 0.6429], ["F", "2a", 0.75, 0.25, 0]]}}, "measured": ["Measured at an unlisted temperature: a = 4.126 Å and c = 6.958 Å (Sauvage, Acta Crystallographica B, 1974; COD 9013892). The relaxed volume is 1.3% smaller. In the measured cell, the relaxed fractional coordinates put every atom within 0.02 Å of its measured place."], "notes_on_the_results": {"notes": ["Relaxed SrClF: space group P4/nmm, 6 atoms in the primitive cell, 19.50 Å³ per atom, 4.03 g/cm³", "Neighbours: Sr has 4 F at 2.48 Å and 5 Cl (1 at 3.08 and 4 at 3.09 Å) [1 more Cl at 3.86 Å]. Cl has 5 Sr (1 at 3.08 and 4 at 3.09 Å). F has 4 Sr at 2.48 Å.", "Formation energy: −3.677 eV per atom, from fcc Sr (space group Fm-3m, ferromagnetic in r²SCAN+D3, unlike the real metal; the moments lower it by about 8 meV per atom), Cl₂ molecules and F₂ molecules.", "Magnetism: no moments survive from a start with parallel spins.", "Band gap (r²SCAN+D3): 6.49 eV, direct, at Γ."]}, "run_times": {"this_calculation": ["r²SCAN+D3 single point, 2 runs (6 atoms): 5 s (72 k-points, spin-polarised) and 6 s (384 k-points) on 4 vCPUs (Intel Xeon).", "r²SCAN+D3 relaxation (6 atoms, 72 k-points, 6 steps): 6 s on 4 vCPUs (Intel Xeon).", "r²SCAN+D3 single point with band energies, 2 runs (6 atoms, 72 k-points): 3 s (bands at 3 k-points) and 5 s (bands at 63 k-points) on 4 vCPUs (Intel Xeon).", "s-dftd3, D3 dispersion energies at several volumes (6 atoms): 1 s on 4 vCPUs (AMD EPYC).", "Together these used 1.7 vCPU-minutes."]}}